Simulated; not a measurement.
{"formula": "Ba2FeNbO6", "space_group": "P-3m1", "property": "Bader charges", "method": {"name": "r²SCAN+U (U = 2.5 eV on Fe), with Bader's analysis of the density", "program": "our DFT code", "known_error": "In our tests on over 100 crystals, our DFT code's and VASP's mean charges of an element differed by 0.01 e in the median, and by about 0.3 e at most, in perchlorates, where our DFT code's match a calculation with all the electrons."}, "notes": ["Sites are numbered by element in the order of the structure's list, and are given only where an element's atoms differ by 0.05 e or more.", "A Bader charge is not an oxidation state: in a salt it's usually smaller, and in an alloy it also counts how the atoms share the space.", "Our own script averages the atoms' charges, and gives any maximum of the density on a bond between two like atoms of a non-metal or metalloid to those atoms.", "The remaining notes are on the crystal's structure and ground state.", "In our tests on oxides, the gap in r²SCAN with a U missed measured ones by 0.5 eV on average, and was about as often too wide as too narrow.", "r²SCAN+U can choose the wrong magnetic order, or give one to a crystal that really has none."], "caution": "The crystal's structure or ground state is in some doubt; see the notes after the results.", "values": {"mean_charges_e": {"Ba": 1.6, "Fe": 1.91, "Nb": 2.81, "O": -1.32}, "charges_of_unlike_sites_e": {"Fe1": 1.95, "Fe2": 1.88, "Nb1": 2.84, "Nb2": 2.79}, "mean_basin_volumes_Å3": {"Ba": 21.9, "Fe": 7.6, "Nb": 8.8, "O": 13.0}}, "structure": {"cell": {"a": 5.809, "c": 14.207}, "sites": [["Ba", "2c", 0, 0, 0.2493], ["Ba", "2d", "1/3", "2/3", 0.0949], ["Ba", "2d", "1/3", "2/3", 0.3978], ["Fe", "1a", 0, 0, 0], ["Fe", "2d", "1/3", "2/3", 0.6498], ["Nb", "1b", 0, 0, 0.5], ["Nb", "2d", "1/3", "2/3", 0.844], ["O", "6i", 0.1625, 0.8375, 0.5804], ["O", "6i", 0.1674, 0.8326, 0.9181], ["O", "6i", 0.4854, 0.5146, 0.7519]], "relaxed_in": "r²SCAN+U (U = 2.5 eV on Fe)", "starting_structure": "a calculated one from the Alexandria database"}, "ground_state": {"method": "r²SCAN+U", "program": "our DFT code", "energy_above_hull_meV_per_atom": 22, "magnetic_order": "ferrimagnetic", "kind_of_order_is_decided_in_this_method": false}, "notes_on_the_results": {"notes": ["The remaining notes are on the crystal's structure and ground state.", "The crystal lies 22 meV per atom above another structure of this formula, one from the Materials Project in space group Fm-3m.", "The magnetic order is undecided, since the lowest states are too close to rank with confidence."]}, "run_times": {"this_property": ["Our DFT code, r²SCAN+U single point with Bader charges (30 atoms, 196 k-points, spin-polarised): 2.0 min on 16 vCPUs (Intel Xeon)."]}}